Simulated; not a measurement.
{"material": "amorphous SiO₂/largely crystalline HfO₂ with an oxide layer of 50% La and 50% Lu", "family": "dipole layers between amorphous silica and largely crystalline hafnia", "design": {"dopant": "La", "codopant": "Lu", "share": 50}, "added_cations_1e14_per_cm2": {"La": 3.63, "Lu": 3.63}, "method": "Learned potentials made this structure. NEP89 quenched the two films, and PET-MAD relaxed them, and then, with every mass set to 25 u, melted the middle of the stack at 5000 K, held it at 3200 K for 4.5 ps, cooled it to 1400 K in 9 ps and then to 100 K, and relaxed it. r²SCAN at 500 eV (PAW, Γ point, dipole correction) then relaxed it for up to 12 steps, towards 0.12 eV/Å. Atoms tagged 0 stayed where the potentials put them, and those tagged 2 moved as one body. The undoped stacks' and crystalline oxides' values were calculated beforehand in the DFT code, with the same PAW files. A threshold shift is the vacuum step of a blank, which is the same stack with a layer of HfO₂, less this stack's.", "check_against_measurements": "This method missed its check: for six elements, differences between mean shifts were 0.32 V off, where 0.25 was allowed and predicting no change gives 0.44. That supports a large change's direction, and not its size. The other quantities are unchecked. No measured shift was compared for Lu.", "limits": "There is no silicon channel, gate metal or fixed charge, and the layer was put at the interface by hand. The potentials have no explicit long-range electrostatics. PET-MAD's energies favour large dipoles more than r²SCAN's do, so it probably exaggerates differences between layers. The slab's free faces can set its gap. The melt's height is fixed by an assumed volume for each oxide, which the added thickness mostly repeats.", "note": "This is one small glass. Its step scatters from glass to glass by 0.6 to 1.2 V, depending on the layer, so only the mean of many is a prediction. A state's shares are as the DFT code divides it among the atoms, and another division would give other shares.", "zero_of_the_shifts": "The blank only adds HfO₂ to HfO₂, which should shift nothing, yet its vacuum step lies 0.26 ± 0.05 V from that of the stack with no layer, for an unknown cause. So the zero of these shifts is unsure by about that much, and those from the blank were mostly more negative than the measured ones.", "threshold_shift_of_all_cells_V": {"mean": -0.413, "standard_error": 0.068, "cells": 128, "mean_from_the_stack_with_no_layer": -0.148}, "r2SCAN": {"vacuum_step_hafnia_less_silica_eV": -0.923, "slab_gap_eV": 3.483, "highest_filled_state_shares": {"Si": 0.0, "O": 0.86, "Hf": 0.01, "Lu": 0.09, "La": 0.03}, "lowest_empty_state_shares": {"Si": 0.0, "O": 0.5, "Hf": 0.5, "Lu": 0.0, "La": 0.0}, "threshold_shift_V": -0.238, "largest_force_left_eV_per_angstrom": 0.117, "dopants": {"La": {"effective_coordination_number": 4.66, "oxygen_bond_angstrom": 2.41, "share_of_its_oxygens_on_Si": 0.4, "share_of_its_oxygens_on_Hf": 0.55}, "Lu": {"effective_coordination_number": 5.19, "oxygen_bond_angstrom": 2.2, "share_of_its_oxygens_on_Si": 0.38, "share_of_its_oxygens_on_Hf": 0.57}}, "Si_O_Si_bridges": 41, "oxygens_on_one_Si": 15, "O_O_bonds": 0}, "structure_from_the_learned_potentials": {"cell_angstrom": [10.5, 10.5, 30.0], "elements": "Si Si O O Si O Si O Si Si O O O O O O Si O O Si O O Si O O O O O Si O O O O Si O O Si Si O O Si O Si Si O O Si Si O O O O O O Si O O O O O O O Si O O Si O Si Si O O Si O O O O O O Hf O Hf O O O Hf O O O O O O O Hf O O Hf O O O Hf O Hf Hf Hf Hf O Hf O Hf Hf O Hf O O O O O Hf O O Hf Hf O O Hf Hf O O O O O O O O O Hf Hf O O O Hf O Hf Hf Lu Lu O O O La Lu O O O O La O Lu O O O O La La", "tags": "01010000111000011101111001001111111001100001110001010110001110011110111022211112211121111122122211112122122121122121211221212111121112221121111211111111111111111111", "positions_angstrom": [[4.026, 0.804, 6.307], [7.48, 2.793, 12.419], [7.85, 9.579, 5.461], [5.466, 7.671, 9.596], [6.425, 9.243, 6.218], [7.815, 1.216, 8.674], [9.622, 6.257, 6.136], [5.628, 2.714, 8.954], [2.647, 8.471, 13.444], [2.065, 1.526, 11.34], [7.727, 4.197, 13.154], [0.784, 2.546, 5.616], [5.471, 4.987, 5.667], [0.204, 5.222, 5.435], [9.85, 6.064, 7.754], [3.761, 7.259, 13.367], [6.759, 1.881, 9.751], [2.051, 9.69, 9.515], [6.724, 6.075, 7.728], [6.516, 6.505, 9.28], [1.676, 2.979, 11.819], [3.537, 4.094, 10.275], [0.742, 2.94, 15.399], [9.876, 7.841, 5.789], [8.093, 5.905, 5.626], [2.301, 8.7, 11.847], [2.8, 4.302, 5.555], [1.184, 4.244, 7.628], [4.518, 6.618, 14.655], [6.169, 0.626, 10.558], [1.166, 6.452, 9.555], [2.286, 1.733, 9.719], [8.63, 1.709, 12.748], [4.801, 4.099, 9.248], [5.849, 5.146, 9.888], [3.598, 0.368, 7.84], [8.024, 10.09, 8.584], [0.45, 5.774, 10.928], [4.082, 7.49, 15.984], [4.524, 2.376, 6.151], [1.084, 0.961, 5.919], [5.212, 10.276, 5.834], [9.383, 9.387, 6.03], [8.821, 7.924, 10.86], [10.423, 4.498, 9.99], [3.818, 4.122, 12.832], [1.238, 4.073, 6.016], [2.177, 0.593, 8.629], [4.113, 4.438, 7.808], [1.752, 3.709, 14.355], [6.049, 7.687, 5.82], [1.738, 5.485, 11.866], [2.629, 0.649, 5.438], [8.156, 9.414, 10.076], [3.369, 3.823, 14.368], [6.734, 9.429, 7.82], [9.28, 9.691, 7.636], [1.032, 0.646, 7.507], [7.359, 2.944, 10.807], [9.978, 3.972, 15.716], [9.724, 6.49, 11.68], [10.432, 10.447, 5.337], [4.257, 4.004, 6.25], [3.454, 1.029, 12.025], [6.218, 1.923, 13.152], [1.172, 9.412, 10.89], [10.343, 8.611, 10.669], [0.467, 5.274, 8.648], [2.723, 4.216, 11.658], [3.978, 5.118, 15.154], [0.911, 0.394, 11.521], [6.55, 6.152, 6.133], [5.56, 9.786, 23.851], [8.026, 8.367, 22.508], [3.01, 9.91, 23.964], [5.804, 0.614, 16.341], [5.081, 4.232, 18.298], [0.377, 8.279, 22.052], [3.964, 1.095, 19.998], [0.033, 9.937, 24.007], [9.862, 1.363, 23.654], [8.828, 6.727, 15.326], [2.49, 6.584, 20.358], [5.3, 8.454, 21.631], [9.629, 4.7, 23.521], [4.03, 2.444, 14.917], [1.176, 6.329, 16.658], [8.035, 10.207, 14.576], [2.874, 2.905, 20.29], [0.242, 4.626, 21.799], [3.122, 6.567, 23.892], [8.05, 4.515, 22.337], [6.398, 10.395, 18.068], [0.626, 3.026, 23.8], [8.495, 6.393, 23.982], [6.782, 9.971, 22.281], [5.558, 1.625, 18.934], [2.838, 1.214, 18.347], [5.412, 5.081, 21.826], [9.652, 5.634, 16.751], [5.59, 1.311, 22.045], [1.204, 6.408, 18.811], [4.265, 8.249, 23.402], [1.955, 3.022, 22.275], [8.97, 1.053, 19.632], [2.778, 8.276, 21.988], [1.666, 9.973, 22.358], [9.908, 7.481, 17.854], [4.317, 1.063, 23.655], [1.329, 10.254, 18.569], [8.224, 5.41, 18.206], [9.687, 8.042, 23.559], [0.435, 6.452, 23.863], [1.401, 7.995, 14.358], [2.855, 4.814, 22.047], [0.302, 1.173, 21.937], [5.843, 1.753, 24.663], [3.841, 8.209, 20.02], [7.552, 10.108, 20.269], [8.712, 2.972, 24.363], [6.991, 6.341, 22.464], [1.626, 3.104, 18.556], [8.101, 0.883, 22.933], [0.044, 4.529, 18.642], [4.384, 4.95, 23.556], [4.579, 0.734, 13.676], [5.512, 9.759, 12.741], [6.713, 3.635, 16.208], [1.025, 9.663, 16.683], [3.541, 3.027, 23.725], [10.064, 9.647, 19.479], [7.708, 6.54, 20.544], [8.599, 2.901, 20.187], [5.614, 6.779, 23.838], [2.795, 1.158, 22.133], [1.748, 6.477, 22.294], [8.999, 4.864, 20.083], [10.482, 1.578, 15.108], [6.073, 4.306, 24.342], [4.762, 9.773, 19.191], [2.143, 8.008, 16.251], [2.311, 8.224, 18.382], [8.742, 8.058, 19.425], [6.902, 2.82, 23.423], [5.086, 2.604, 16.927], [7.927, 6.268, 13.446], [1.753, 2.873, 16.664], [7.46, 8.584, 17.893], [8.074, 8.188, 12.302], [6.111, 5.853, 17.244], [7.559, 10.332, 12.472], [7.976, 6.858, 9.916], [3.239, 9.766, 14.223], [2.42, 10.035, 20.327], [4.906, 6.813, 19.199], [9.235, 9.112, 15.958], [0.32, 1.538, 18.939], [4.108, 4.954, 19.975], [6.104, 6.547, 14.526], [10.188, 6.624, 20.162], [8.23, 0.85, 17.815], [2.516, 4.895, 18.521], [4.666, 9.432, 10.551], [8.168, 2.074, 15.262]]}, "structure_after_r2SCAN": {"cell_angstrom": [10.5, 10.5, 30.0], "elements": "Si Si O O Si O Si O Si Si O O O O O O Si O O Si O O Si O O O O O Si O O O O Si O O Si Si O O Si O Si Si O O Si Si O O O O O O Si O O O O O O O Si O O Si O Si Si O O Si O O O O O O Hf O Hf O O O Hf O O O O O O O Hf O O Hf O O O Hf O Hf Hf Hf Hf O Hf O Hf Hf O Hf O O O O O Hf O O Hf Hf O O Hf Hf O O O O O O O O O Hf Hf O O O Hf O Hf Hf Lu Lu O O O La Lu O O O O La O Lu O O O O La La", "tags": "01010000111000011101111001001111111001100001110001010110001110011110111022211112211121111122122211112122122121122121211221212111121112221121111211111111111111111111", "positions_angstrom": [[4.026, 0.804, 6.307], [7.597, 2.808, 12.384], [7.85, 9.579, 5.461], [5.499, 7.66, 9.607], [6.425, 9.243, 6.218], [7.815, 1.216, 8.674], [9.622, 6.257, 6.136], [5.628, 2.714, 8.954], [2.7, 8.55, 13.483], [2.074, 1.556, 11.317], [7.887, 4.195, 13.141], [0.784, 2.546, 5.616], [5.471, 4.987, 5.667], [0.204, 5.222, 5.435], [9.85, 6.064, 7.754], [3.815, 7.332, 13.398], [6.765, 1.884, 9.748], [2.077, 9.706, 9.54], [6.724, 6.075, 7.728], [6.542, 6.491, 9.287], [1.713, 3.001, 11.842], [3.543, 4.091, 10.264], [0.932, 3.016, 15.466], [9.876, 7.841, 5.789], [8.093, 5.905, 5.626], [2.307, 8.741, 11.897], [2.8, 4.302, 5.555], [1.184, 4.244, 7.628], [4.685, 6.686, 14.62], [6.167, 0.635, 10.55], [1.189, 6.455, 9.54], [2.252, 1.76, 9.695], [8.746, 1.719, 12.7], [4.806, 4.099, 9.243], [5.863, 5.136, 9.887], [3.598, 0.368, 7.84], [8.024, 10.09, 8.584], [0.504, 5.781, 10.925], [4.373, 7.575, 15.967], [4.524, 2.376, 6.151], [1.084, 0.961, 5.919], [5.212, 10.276, 5.834], [9.383, 9.387, 6.03], [8.842, 7.946, 10.839], [10.444, 4.509, 10.005], [3.905, 4.139, 12.803], [1.238, 4.073, 6.016], [2.177, 0.593, 8.629], [4.113, 4.438, 7.808], [1.9, 3.763, 14.369], [6.049, 7.687, 5.82], [1.792, 5.508, 11.866], [2.629, 0.649, 5.438], [8.176, 9.406, 10.065], [3.514, 3.888, 14.364], [6.734, 9.429, 7.82], [9.28, 9.691, 7.636], [1.032, 0.646, 7.507], [7.421, 2.943, 10.777], [10.191, 4.064, 15.777], [9.782, 6.504, 11.683], [10.432, 10.447, 5.337], [4.257, 4.004, 6.25], [3.483, 1.049, 11.964], [6.328, 1.954, 13.117], [1.193, 9.44, 10.912], [10.373, 8.629, 10.672], [0.467, 5.274, 8.648], [2.768, 4.23, 11.666], [4.128, 5.196, 15.119], [0.924, 0.424, 11.527], [6.55, 6.152, 6.133], [6.109, 9.959, 23.876], [8.574, 8.54, 22.534], [3.559, 10.083, 23.989], [6.133, 0.752, 16.367], [5.371, 4.317, 18.289], [0.923, 8.441, 22.074], [4.408, 1.264, 20.009], [0.582, 10.11, 24.032], [10.41, 1.536, 23.68], [9.055, 6.787, 15.351], [2.912, 6.78, 20.368], [5.816, 8.65, 21.638], [10.177, 4.874, 23.547], [4.186, 2.507, 14.909], [1.527, 6.482, 16.69], [8.278, 10.248, 14.594], [3.314, 3.07, 20.306], [0.834, 4.819, 21.861], [3.67, 6.74, 23.917], [8.598, 4.688, 22.363], [6.799, 10.553, 18.056], [1.174, 3.199, 23.826], [9.043, 6.566, 24.007], [7.33, 10.144, 22.306], [6.003, 1.772, 18.963], [3.291, 1.43, 18.338], [5.946, 5.246, 21.842], [10.002, 5.787, 16.765], [6.138, 1.484, 22.071], [1.575, 6.581, 18.848], [4.814, 8.422, 23.428], [2.503, 3.195, 22.3], [9.374, 1.228, 19.587], [3.326, 8.449, 22.014], [2.215, 10.146, 22.383], [10.253, 7.621, 17.873], [4.865, 1.236, 23.68], [1.751, 10.436, 18.601], [8.554, 5.49, 18.176], [10.236, 8.215, 23.584], [0.983, 6.626, 23.888], [1.482, 8.135, 14.467], [3.404, 4.987, 22.073], [0.877, 1.356, 21.988], [6.391, 1.926, 24.688], [4.316, 8.365, 20.032], [8.019, 10.251, 20.279], [9.261, 3.146, 24.388], [7.54, 6.514, 22.49], [2.017, 3.286, 18.595], [8.649, 1.056, 22.958], [0.419, 4.7, 18.669], [4.933, 5.123, 23.582], [4.633, 0.838, 13.59], [5.577, 9.82, 12.771], [6.868, 3.731, 16.15], [1.406, 9.854, 16.737], [4.09, 3.2, 23.751], [10.493, 9.824, 19.465], [8.094, 6.728, 20.534], [9.024, 3.058, 20.208], [6.162, 6.952, 23.864], [3.344, 1.331, 22.159], [2.297, 6.65, 22.319], [9.351, 5.034, 20.034], [10.679, 1.644, 15.186], [6.622, 4.479, 24.368], [5.167, 9.935, 19.166], [2.478, 8.172, 16.3], [2.711, 8.385, 18.386], [9.118, 8.263, 19.446], [7.451, 2.993, 23.449], [5.271, 2.661, 16.948], [8.144, 6.278, 13.462], [1.98, 2.996, 16.704], [7.873, 8.777, 17.902], [8.133, 8.202, 12.3], [6.436, 5.883, 17.144], [7.646, 10.339, 12.561], [8.005, 6.848, 9.926], [3.333, 9.847, 14.236], [2.879, 10.208, 20.338], [5.326, 6.956, 19.182], [9.643, 9.255, 15.914], [0.748, 1.712, 19.004], [4.535, 5.122, 19.999], [6.26, 6.569, 14.416], [10.552, 6.778, 20.187], [8.616, 1.043, 17.788], [2.884, 5.074, 18.567], [4.705, 9.415, 10.569], [8.352, 2.185, 15.238]]}, "run_times": ["melt and quench of 2 cells with the learned potential PET-MAD, 64 runs (164 atoms): 2,017 to 5,329 s each on 4 vCPUs (AMD EPYC, Intel Xeon).", "r²SCAN relaxation, 128 runs (164 atoms): 129 to 757 s each on 16 vCPUs (AMD EPYC, Intel Xeon).", "HSE06 single point, 4 runs (164 atoms): 446 to 732 s each on 16 vCPUs (AMD EPYC, Intel Xeon)."]}